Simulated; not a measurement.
{"formula": "Ca5Pt2Ag", "space_group": "I4/mcm", "property": "electric field gradients and quadrupole couplings", "method": {"name": "r²SCAN", "program": "dft", "known_error": "These runs use's own PAW data, which differ from the ground state's."}, "notes": ["The gradients are for atoms at rest. Vzz is the tensor's principal value of largest size. A coupling is the size of eQVzz/h, for the isotope's tabulated quadrupole moment Q (Stone, IAEA, INDC(NDS)-0833, 2021). A site's number counts its element's sites in the structure's order.", "Spin–orbit coupling is left out, which can move the gradients at and beside Pt. In our tests it moved some heavy elements' by next to nothing, and Bi's in Bi₂Se₃ by over half.", "We haven't compared a gradient at Pt with measurement, so the known error doesn't cover it."], "caution": "Some of these results are doubtful; see the notes after them.", "values": {"sites": {"Ca1": {"Vzz_1e21_V_per_m2": 2.84, "asymmetry": 0.0, "isotope": "43Ca", "quadrupole_coupling_size_MHz": 2.8, "highest_NQR_line_MHz": 0.6}, "Ca2": {"Vzz_1e21_V_per_m2": 0.71, "asymmetry": 0.98, "isotope": "43Ca", "quadrupole_coupling_size_MHz": 0.702, "highest_NQR_line_MHz": 0.135}, "Pt": {"Vzz_1e21_V_per_m2": -16.7, "asymmetry": 0.01, "Vzz_axis": "at right angles to c (towards a neighbouring Pt)"}, "Ag": {"Vzz_1e21_V_per_m2": -3.87, "asymmetry": 0.0}}}, "structure": {"cell": {"a": 7.762, "c": 14.355}, "sites": [["Ca", "4c", 0, 0, 0], ["Ca", "16l", 0.1679, 0.6679, 0.1346], ["Pt", "8h", 0.3712, 0.8712, 0], ["Ag", "4a", 0, 0, 0.25]], "relaxed_in": "r²SCAN", "starting_structure": "a calculated one from the Alexandria database"}, "ground_state": {"method": "r²SCAN", "program": "dft", "energy_above_hull_meV_per_atom": 0, "magnetic_order": "none"}, "notes_on_the_results": {"notes": ["Among the atoms of Pt, Vzz lies along 2 different directions.", "By Löwdin's projections in the DFT code, Pt's d orbitals hold 9.22 electrons, and dxy + dx²−y² − (dxz + dyz)/2 − dz² is +0.02, with z along the axis of Vzz. These counts move charge from anions to cations, so they compare only between sites with like neighbours, and to about 0.03 electron. A positive imbalance makes Vzz more positive, but uneven p orbitals, which aren't counted, often outweigh it.", "The gradient at Pt is what is left of large parts that cancel.", "At Ca1, Ca2 and Ag, a coarser mesh of k-points may change the gradient by up to a quarter, or by 0.04 × 10²¹ V/m² where it is small.", "Where the asymmetry is near 1, Vzz's sign and axis say little."]}, "run_times": {"this_property": ["r²SCAN single point with electric field gradients (16 atoms, 432 k-points): 2.1 min on 4 vCPUs (Intel Xeon).", "r²SCAN single point with electric field gradients on a coarser k-mesh as a check (16 atoms, 200 k-points): 51 s on 4 vCPUs (Intel Xeon).", "r²SCAN single point (16 atoms, 200 k-points): 26 s on 4 vCPUs (AMD EPYC).", "Together these used 13 vCPU-minutes."]}}